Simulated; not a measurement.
{"step": "CH3CH(CH3)CH2CH(CH3)CH3* → CH3CH(CH3)CH2C(CH3)CH3* + H*", "face": "Ru(10-11)", "about": "Part of a network of reactions for the thermal atomic layer deposition of Ru on itself. The slab was cut from the crystal at rev-vdW-DF2's lattice (a = 2.711, c = 4.276 Å), and is 6.5 Å thick, with its lowest 50% of atoms held. In rev-vdW-DF2 its surface energy is 10% above that of the lowest face that was tried, (0001). In rev-vdW-DF2's tests of this slab with Cl, CO and an adatom, a finer k-mesh than the energies' moved an energy of adsorption by up to 0.02 eV (1.0%), a wider cell (where the site was the same) by 0.008 eV (0.4%), and more held layers by 0.09 eV (4.8%), where the percentages are of those energies' mean size.", "method": "Plane-wave PAW DFT in our DFT code. rev-vdW-DF2 made the structures and vibrations, from starts that learned potentials proposed, and r²SCAN+rVV10, optB88-vdW and RPBE are single points on those structures. optB88-vdW is close kin to rev-vdW-DF2, so their agreement shows little, and RPBE has no dispersion, so it binds large fragments too weakly. A star marks what is adsorbed. Each fragment is alone in its cell on a clean face, where a film that grows is crowded and rough. Energies are electronic, with no zero-point energy unless they say so. The slab is Ru56, with its lowest 28 atoms held, in a cell of 0.93 nm² by 25 Å, with a dipole correction. Its k-mesh is 2×2 shifted for structures and 3×3 for energies, which are extrapolated from a Gaussian smearing of 0.2 eV. Each energy had a search for lower electronic states. rev-vdW-DF2's also tested for a magnet, and the other methods have spin only where it found one. Wavenumbers are with the slab held still, so by the reduced mass the stretch of a bond to one of its atoms is too low, by up to about half where that atom is much the lighter. Reactants and products are each at their lowest found, and apart, from runs that aren't among those timed here. Free molecules and solids were relaxed in rev-vdW-DF2 too, in cells and meshes of their own, and each method has one cutoff for them and the slab. Atoms count as bonded within 1.22 times the sum of their covalent radii plus 0.1 Å, and hollows of different stacking aren't told apart.", "search": "The learned potential PET-MAD began 18 scans and 40 guesses with the bonds half made, and refined the lowest, which it also tried at 24 other places. Another learned potential climbed from 32 copies of the lowest tops. DFT tried 4 of the lowest paths, and a lower one may exist. Moves between sites and conformers are taken to be faster than the step. One calculator jumped between all these structures, which is the likely cause of any warning on its trajectory's energy.", "known_errors": ["Against 15 barriers of small molecules on Ru, Rh, Ir and NiAl, derived from measurements (three are those of functionals that match molecular beams, one of them RPBE), the mean absolute error was 0.41 eV (46% of the mean size) in rev-vdW-DF2, 0.50 (55%) in r²SCAN+rVV10, 0.35 (39%) in optB88-vdW and 0.16 (18%) in RPBE. On average rev-vdW-DF2 put the 7 from the gas 0.56 eV (77%) too low, the 5 splittings on the surface 0.29 eV (31%) too low and the 3 recombinations 0.28 eV (22%) too high. In rev-vdW-DF2, 29 differences between them of over 0.2 eV (0.87 on average) were 58% off, and 86% had the right sign. So rev-vdW-DF2 missed our pass mark (0.2 eV and 25%, with differences under 50% off and 85% right in sign). RPBE met it. Trends between faces are barely tested. No measured case had a halogen, a precursor or a large ligand, or was on Mo or a silicide.", "A random 162 steps were searched again on PET-MAD alone, about three times as hard and from another seed. In rev-vdW-DF2 its top was over 0.1 eV lower (about 14% of a typical barrier) in 24, and that much higher in 11. Only 10 of the lower ones were converged saddles that lead to the products, and those were at most 0.5 eV lower.", "As a test of the program alone, VASP made r²SCAN+rVV10 single points on the same structures for 1099 steps of smaller fragments without spin. Its barriers differed from our DFT code's by a mean 0.004 eV (0.6% of their mean size), and by at most 0.03."], "outcome": "The top is a saddle that was converged on DFT's forces, with a negative curvature along its mode. DFT relaxations from its two sides gave the structures before and after it. Those could stop at 0.05 eV/Å, so either may be a shelf and no true minimum.", "top_above_the_reactants_eV": {"rev-vdW-DF2": 0.68, "r²SCAN+rVV10": 0.72, "optB88-vdW": 0.74, "RPBE": 1.07, "range": "0.39 eV, 49% of their mean size (0.06 eV without RPBE)"}, "top_above_the_free_molecule_eV": {"rev-vdW-DF2": -0.11, "r²SCAN+rVV10": -0.34, "optB88-vdW": -0.15, "RPBE": 1.51, "range": "1.85 eV, 351% of their mean size (0.23 eV without RPBE)", "signs": "differ, but only by RPBE's"}, "reaction_energy_eV": {"rev-vdW-DF2": -0.07, "r²SCAN+rVV10": -0.13, "optB88-vdW": 0.03, "RPBE": 0.45, "range": "0.58 eV, 341% of their mean size (0.16 eV without RPBE)", "signs": "differ, but only by RPBE's"}, "rates": {"about": "By transition-state theory, at kT/h over the highest in free energy of the top and the two sides, with no tunnelling, diffusion or count of equivalent paths. Where two fragments meet, a constant is per site, and is to be multiplied by both coverages. The adsorbate's atoms vibrate harmonically on a rigid slab, with imaginary modes and those under 50 cm⁻¹ raised to that, which understates the entropy of what is loosely bound.", "°C": [200, 300, 400], "forward": {"rev-vdW-DF2_zero_point_change_to_the_top_eV": -0.17, "rev-vdW-DF2_prefactor_over_the_top_at_300_°C_per_s": "3.1e+12", "log10_rate_constant_per_s": {"rev-vdW-DF2": [7.0, 8.0, 8.7], "r²SCAN+rVV10": [6.6, 7.7, 8.5], "optB88-vdW": [6.3, 7.5, 8.3], "RPBE": [2.8, 4.6, 5.8], "range": [4.2, 3.4, 2.9], "range_without_RPBE": [0.7, 0.5, 0.4]}}, "backward": {"rev-vdW-DF2_zero_point_change_to_the_top_eV": 0.02, "rev-vdW-DF2_prefactor_over_the_top_at_300_°C_per_s": "2.4e+13", "log10_rate_constant_per_s": {"rev-vdW-DF2": [5.1, 6.6, 7.6], "r²SCAN+rVV10": [4.0, 5.7, 6.9], "optB88-vdW": [5.4, 6.9, 7.9], "RPBE": [6.5, 7.7, 8.6], "range": [2.5, 2.0, 1.7], "range_without_RPBE": [1.4, 1.2, 1.0]}}, "from_the_gas": {"about": "Of an ideal gas that is trapped at every collision, and then either leaves or takes this step, on 15 sites a nm².", "collisions_per_site_and_s_at_10_Pa": [8100.0, 7300.0, 6800.0], "log10_chance_per_collision": {"rev-vdW-DF2": [-1.5, -1.9, -2.1], "r²SCAN+rVV10": [0.0, -0.2, -0.5], "optB88-vdW": [-1.1, -1.5, -1.8], "RPBE": [-18.8, -16.2, -14.3], "range": [18.8, 16.0, 13.8], "range_without_RPBE": [1.5, 1.7, 1.6]}}}, "in_rev-vdW-DF2": {"apart": {"CH3CH(CH3)CH2CH(CH3)CH3*": "no bond to the slab", "CH3CH(CH3)CH2C(CH3)CH3*": "C to 1 Ru; H to 1 Ru", "H*": "H to 3 Ru"}, "along_the_path": {"before": {"eV_against_the_top_on_the_structures_mesh": -0.7, "parting_C5–H6_Å": 1.14, "bonded": "no bond to the slab"}, "top": {"eV_against_the_top_on_the_structures_mesh": 0.0, "parting_C5–H6_Å": 1.54, "bonded": "C to 1 Ru; H to 1 Ru"}, "after": {"eV_against_the_top_on_the_structures_mesh": -0.57, "parting_C5–H6_Å": 2.43, "bonded": "C to 1 Ru; H to 2 Ru"}}, "at_the_top": {"bonds_to_the_slab_Å": {"C5–Ru(s)": [2.4], "H6–Ru(s)": [1.68]}, "own_bonds_Å": {"C1–C5": 1.53, "C5–C7": 1.52, "C5–C11": 1.54, "C11–C14": 1.54, "C14–C16": 1.53, "C14–C20": 1.53}, "bader_charge_e": -0.12, "bader_charges_e": {"C1": 0.01, "C5": -0.09, "C7": 0.01, "C11": 0.04, "C14": 0.07, "C16": 0.02, "C20": 0.03}, "work_function_eV": {"clean": 5.2, "with_it": 4.26}, "d_band_centre_of_the_bonded_atoms_when_clean_eV": -1.37, "largest_move_of_a_slab_atom_Å": 0.1, "wavenumbers_cm-1": "927i 36 48 56 63 87 158 176 201 211 238 272 306 312 318 360 403 430 459 488 609 776 823 843 873 912 916 939 958 962 1028 1060 1088 1125 1136 1156 1195 1210 1255 1321 1326 1345 1347 1369 1382 1400 1412 1416 1422 1425 1430 1446 1452 1845 2562 2749 2847 2874 2905 2906 2914 2931 2934 2967 2974 2990 2992 2997 3041", "structure_Å": "C1 0.00 0.00 2.78; H2 -0.15 0.06 3.88; H3 -0.46 -0.94 2.43; H4 -0.56 0.84 2.32; C5 1.50 0.10 2.48; H6 2.47 -0.15 1.32; C7 1.98 1.51 2.83; H8 3.05 1.65 2.63; H9 1.41 2.29 2.28; H10 1.80 1.72 3.90; C11 2.30 -0.93 3.31; H12 2.15 -0.68 4.38; H13 3.38 -0.75 3.11; C14 2.01 -2.43 3.12; H15 1.70 -2.56 2.03; C16 3.28 -3.26 3.32; H17 3.08 -4.33 3.16; H18 3.65 -3.13 4.35; H19 4.07 -2.95 2.62; C20 0.87 -2.98 3.98; H21 -0.08 -2.45 3.83; H22 0.71 -4.04 3.75; H23 1.15 -2.90 5.05; Ru(s) 1.32 -0.10 0.10"}}, "notes": ["In RPBE the reactant lies above the free molecule at this structure, so that method's rates here mean little.", "No barrier was sought between the gas and its adsorbed state."], "run_times": ["a search for a fragment's poses with the learned potential PET-MAD (79 atoms): 960 s on 16 vCPUs (Intel Xeon).", "a search for a step's saddles with the learned potential PET-MAD (79 atoms): 944 s on 16 vCPUs (AMD EPYC).", "rev-vdW-DF2 search for a saddle and its ends in our DFT code, with the learned potential PET-MAD choosing the steps, 2 runs (79 atoms): 433 to 1,163 s each on 16 vCPUs (AMD EPYC, Intel Xeon).", "rev-vdW-DF2 relaxation of a slab in our DFT code (56 atoms): 27 s on 16 vCPUs (AMD EPYC).", "rev-vdW-DF2 single point on a slab in our DFT code, with a search for lower electronic states, 3 runs (56 to 79 atoms): 19 to 386 s each on 16 vCPUs (AMD EPYC).", "r²SCAN+rVV10 single point on a slab in our DFT code, with a search for lower electronic states, 2 runs (56 to 79 atoms): 107 to 161 s each on 16 vCPUs (AMD EPYC).", "optB88-vdW single point on a slab in our DFT code, with a search for lower electronic states, 2 runs (56 to 79 atoms): 68 to 74 s each on 16 vCPUs (Intel Xeon).", "RPBE single point on a slab in our DFT code, with a search for lower electronic states, 2 runs (56 to 79 atoms): 29 to 57 s each on 16 vCPUs (AMD EPYC, Intel Xeon).", "searches for saddles and their ends with a learned potential, and not DFT (79 atoms): 17 s on one shared H100.", "rev-vdW-DF2 force constants of an adsorbate by finite differences in our DFT code, 4 runs (79 atoms): 320 to 1,580 s each on 16 vCPUs (AMD EPYC, Intel Xeon)."]}